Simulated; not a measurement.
{"formula": "La2AlCrO6", "space_group": "C2/m", "property": "orbital make-up of the electronic states", "method": {"name": "r²SCAN+U (U = 1 eV on Cr), with Löwdin's projections of the states", "program": "our DFT code", "known_error": "In our tests on eleven compounds of Cr to Ni, VASP's U, which acts on other orbitals than our DFT code's, gave the d states 1 to 9 points more of the valence edge, in one made the lowest empty state another band's, and moved the d states' centre up by up to 0.4 eV and the anion's p down by up to 0.6 in the five where those were compared, while another choice of orbitals often changes a share by 10 to 60% of itself."}, "notes": ["Our DFT code projects the states on free atoms' orbitals, made orthogonal by Löwdin's method, and our own script averages over energy, so counts and shares are approximate.", "A shell's centre is the mean energy of the middle 80% of its filled states, over all its element's atoms, and its marks are the means around their 10% and 90% points. Its count includes its share of the bonds, so a formally empty shell has one too.", "What a shell has below the lowest energy that is counted, as in the 2s bands of N, O and F, is left out, so its count can be short.", "Energies are from the valence-band top, and states are counted down to −12 eV. A shell may have gaps between its marks, so its centre is a mean and needn't be a level. Weight in a distant band can pull a mark far out, and the centre too.", "The U lowers the filled states of the shell that it acts on and raises the empty ones, so these figures depend on its size.", "The shares of the highest filled and the lowest empty state are means over any states that are degenerate with them. Those within 0.3 eV can differ, since a flatter band nearby can outweigh that state.", "The rest of the states lies in shells that aren't named, such as most elements' outer s, or in no orbital, as between the atoms. Most metals' empty p shells aren't projected on, so their neighbours' counts and shares take in part of that weight.", "The d shell of La is wide enough to take in part of the neighbours' states, so its weight in the filled states can be too high.", "The f shell of La is empty in the free atom, so its count is mixed in from other states, and its weight in the filled states depends much on the projection.", "r²SCAN puts the empty f levels of La too low, so their share of the lowest empty states can be too high.", "The remaining notes are on the crystal's structure and ground state.", "In our tests on oxides, the gap in r²SCAN with a U missed measured ones by 0.5 eV on average, and was about as often too wide as too narrow.", "r²SCAN+U can choose the wrong magnetic order, or give one to a crystal that really has none."], "caution": "The crystal's structure or ground state is in some doubt; see the notes after the results.", "values": {"filled_shells": {"La 5d": {"electrons_per_atom": 1.1, "centre_eV": -3.55, "lower_mark_eV": -5.3, "upper_mark_eV": -1.5}, "La 4f": {"electrons_per_atom": 0.2, "centre_eV": -2.62, "lower_mark_eV": -4.8, "upper_mark_eV": -1.2}, "Al 3p": {"electrons_per_atom": 0.6, "centre_eV": -4.79, "lower_mark_eV": -5.6, "upper_mark_eV": -2.7}, "Cr 3d": {"electrons_per_atom": 4.1, "centre_eV": -2.31, "lower_mark_eV": -5.0, "upper_mark_eV": -0.2}, "O 2p": {"electrons_per_atom": 4.9, "centre_eV": -3.14, "lower_mark_eV": -5.4, "upper_mark_eV": -1.4}}, "shares_within_0.3_eV_of_the_valence_band_top_percent": {"Cr 3d": 57, "O 2p": 36, "La 5d": 3, "La 4f": 1, "the rest": 3}, "shares_within_0.3_eV_of_the_conduction_band_bottom_percent": {"Cr 3d": 50, "La 5d": 18, "La 4f": 11, "O 2p": 11, "the rest": 10}, "shares_of_the_highest_filled_state_percent": {"Cr 3d": 56, "O 2p": 38, "La 5d": 2, "La 4f": 2, "the rest": 2}, "shares_of_the_lowest_empty_state_percent": {"La 5d": 83, "La 4f": 5, "O 2p": 4, "Cr 3d": 2, "the rest": 5}}, "structure": {"cell": {"a": 9.405, "b": 5.421, "c": 5.466, "beta": 125.47}, "sites": [["La", "4i", 0.2501, 0, 0.7532], ["Al", "2a", 0, 0, 0], ["Cr", "2d", 0, 0.5, 0.5], ["O", "4i", 0.2449, 0, 0.304], ["O", "8j", 0.0312, 0.2455, 0.7866]], "relaxed_in": "r²SCAN+U (U = 1 eV on Cr)", "starting_structure": "a calculated one from the Alexandria database"}, "ground_state": {"method": "r²SCAN+U", "program": "our DFT code", "energy_above_hull_meV_per_atom": 5, "magnetic_order": "antiferromagnetic"}, "notes_on_the_results": {"notes": ["The remaining notes are on the crystal's structure and ground state.", "The crystal's relaxation began in space group P2_1/c with 20 atoms in the primitive cell, and ended within 0.03 Å of the higher symmetry of space group C2/m.", "In its magnetic order, a distortion shifts atoms by up to 0.01 Å, which is averaged out in the structure that is given."]}, "run_times": {"this_property": ["Our DFT code, r²SCAN+U single point with density of states (40 atoms, 4×4×4 k-mesh, 8×8×8 k-mesh for the density of states, spin-polarised): 4.4 min on 16 vCPUs (AMD EPYC)."]}}